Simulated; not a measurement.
{"formula": "PtIn6Ga2O8", "space_group": "Fm-3m", "property": "refractive index and optical absorption", "method": {"name": "r²SCAN by independent particles, moved to HSE06's gap, without excitons, local fields, phonons or spin–orbit coupling", "program": "dft", "known_error": "In our tests on 54 crystals with direct gaps over 1.2 eV, it missed the refractive index measured below the gap by 3% on average, while Abbe numbers were about a quarter too high, and absorption near the edge was often only half the measured."}, "notes": ["The onsets share the error of HSE06's gap. We have no test on such crystals, and in our tests on nine compounds of Pd, Pt or Ir without moments, none an oxide, fluoride or chloride, HSE06 missed the measured gap by 0.3 eV on average, either way.", "The remaining notes are on the crystal's structure and ground state.", "The gap of an oxide of Zn, Cd, In or tetravalent Sn in r²SCAN is often half the real one.", "With spin–orbit coupling a gap in r²SCAN is usually too narrow, so it needn't be nearer the real one than the gap without."], "caution": "Some of these results are doubtful; see the notes after them.", "values": {"refractive_index_at_long_wavelengths": 2.48, "electronic_permittivity": 6.14, "refractive_index_at_589_nm": 2.71, "abbe_number": null, "onset_of_direct_absorption_at_1_per_μm_eV": 1.64, "onset_above_band_gap_eV": 0.06, "onset_of_direct_absorption_at_10_per_μm_eV": 2.79, "direct_absorption_at_589_nm_per_μm": 5.6, "efficiency_of_an_ideal_solar_cell_0.5_μm_thick_by_direct_absorption_percent": 28.3}, "structure": {"cell": {"a": 10.029}, "sites": [["Pt", "4a", 0, 0, 0], ["In", "24e", 0.2536, 0, 0], ["Ga", "8c", 0.25, 0.25, 0.25], ["O", "32f", 0.3587, 0.3587, 0.3587]], "relaxed_in": "r²SCAN", "starting_structure": "a calculated one from the Materials Project"}, "ground_state": {"method": "r²SCAN", "program": "dft", "energy_above_hull_meV_per_atom": 0, "magnetic_order": "none"}, "notes_on_the_results": {"notes": ["Every transition is moved up by 0.62 eV, which makes the least direct gap 1.63 eV, as in HSE06. The band gap in HSE06 is 1.59 eV, and without phonons nothing is absorbed between the two.", "The transition across r²SCAN's least direct gap, at Γ, is allowed: its Kane energy 2|p|²/m is 5.9 eV, as a mean over polarisations. That is summed over the 3 transitions within about 0.03 eV of the lowest.", "Up to 9 eV, the mean ε₂, smoothed, has peaks of 5.1 at 3.6 eV, 6.7 at 4.9 eV and 6.8 at 7.3 eV.", "Light of 589 nm lies above the direct gap, so the index there is the real part of a complex one, which we haven't tested and which can change fast with the wavelength. The index rises by 0.0186 from 656 to 486 nm, for an Abbe number of 91.6, which doesn't count, since the crystal absorbs at or near those wavelengths.", "Sunlight (AM1.5G) offers 26.0 mA/cm² above the band gap of 1.59 eV, of which a film 500 nm thick on a mirror, with no reflection at its front, absorbs 23.9. With only the radiative loss of a perfect absorber with that gap, a film's efficiency would be 28.3%.", "Spin–orbit coupling, which is left out, narrows the least direct gap by 0.11 eV, and may move the onsets by as much."]}, "run_times": {"this_property": ["HSE06 single point (17 atoms, 4×4×4 k-mesh): 37 s on 16 vCPUs (Intel Xeon).", "r²SCAN single point with independent-particle optics, 2 runs (17 atoms, 5×5×5 k-mesh): 9 s (1 k-point for the optics, 28 empty bands) and 89 s (59 empty bands) on 4 vCPUs (AMD EPYC).", "Together these used 16 vCPU-minutes."]}}